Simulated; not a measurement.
{"series": "Permittivity and gap: anatase TiO₂ with n times 1 Ce for Ti, in the lowest arrangement found, stress-free", "what_changes": "the share", "about": "These values are gathered from the members' own records, and the series may have further members that aren't given here. A pair of members is compared in the methods that have both. The methods disagree on it if two put it in opposite orders, each by more than any stated margin, and it's otherwise too close to tell if one is within that margin. Signs are counted likewise. A percentage is null where the mean size is within the margin. Agreement between methods doesn't show that they're right.", "quantities": [{"quantity": "1000 over the mean static permittivity", "methods_and_checks": [{"for": ["n = 0"], "about": "DFT in VASP at 0 K, in small ordered cells, from structures that the learned potential PET-MAD proposed. Each functional has its own relaxations. A ferroelectric cell's permittivity is that of one frozen domain. So a dopant or strain that makes it more polar can lower it here, and yet raise it at room temperature, by bringing the Curie point nearer. No such permittivity has a check against measurements. Of the checks against measurements that bear on such cells, r²SCAN+rVV10 passed 1 and missed 2, as the members' records say."}, {"for": ["n = 1 in 16 formula units, Ti₁₅CeO₃₂", "n = 1 in 8 formula units, Ti₇CeO₁₆"], "about": "DFT in VASP at 0 K, in small ordered cells, from structures that the learned potential PET-MAD proposed. Each functional has its own relaxations. A ferroelectric cell's permittivity is that of one frozen domain. So a dopant or strain that makes it more polar can lower it here, and yet raise it at room temperature, by bringing the Curie point nearer. No such permittivity has a check against measurements. Of the checks against measurements that bear on such cells, r²SCAN+rVV10 passed 1 and missed 3, as the members' records say. It missed the check of changes with doping and alloying. A doped cell is one arrangement in one shape of cell, either of which can decide the sign of a change."}], "members": [{"member": "n = 0", "PBEsol": 19.3, "LDA": 22.4}, {"member": "n = 1 in 16 formula units, Ti₁₅CeO₃₂", "note": "By formal charges, its ions' shifts give a polarisation in µC/cm² of 1.2 in r²SCAN+rVV10, 1.3 in PBEsol and 0.2 in the LDA. Its own record lists a doubt.", "PBEsol": 15.6, "LDA": 13.6}, {"member": "n = 1 in 8 formula units, Ti₇CeO₁₆", "note": "By formal charges, its ions' shifts give a polarisation in µC/cm² of 8 in r²SCAN+rVV10, 7.9 in PBEsol and 8.2 in the LDA. Its own record lists a doubt.", "PBEsol": 6.8, "LDA": 16.0}], "agreement": {"margin": 0.4, "all methods": {"on_each_member's_sign": {"agree": 3, "disagree": 0}, "on_each_pair's_order": {"agree": 2, "disagree": 1}}}}, {"quantity": "the permittivity between fields of ±1 MV/cm along the most polarisable axis", "methods_and_checks": [{"for": ["n = 0"], "about": "DFT in VASP at 0 K, in small ordered cells, from structures that the learned potential PET-MAD proposed. Each functional has its own relaxations. Of the checks against measurements that bear on such cells, r²SCAN+rVV10 passed none and missed 1, as the members' records say."}, {"for": ["n = 1 in 16 formula units, Ti₁₅CeO₃₂", "n = 1 in 8 formula units, Ti₇CeO₁₆"], "about": "DFT in VASP at 0 K, in small ordered cells, from structures that the learned potential PET-MAD proposed. Each functional has its own relaxations. Of the checks against measurements that bear on such cells, r²SCAN+rVV10 passed none and missed 1, as the members' records say. A doped cell is one arrangement in one shape of cell, either of which can decide the sign of a change."}], "members": [{"member": "n = 0", "PBEsol": 62.6, "LDA": 53.1}, {"member": "n = 1 in 16 formula units, Ti₁₅CeO₃₂", "note": "The field switches it in r²SCAN+rVV10 and PBEsol. Its own record lists a doubt.", "PBEsol": 86.6, "LDA": 71.2}, {"member": "n = 1 in 8 formula units, Ti₇CeO₁₆", "note": "Its own record lists a doubt.", "PBEsol": 95.6, "LDA": 73.5}], "agreement": {"margin": 2.2, "all methods": {"on_each_member's_sign": {"agree": 3, "disagree": 0}, "on_each_pair's_order": {"agree": 3, "disagree": 0}}}}, {"quantity": "the gap, in eV", "methods_and_checks": [{"for": ["n = 0"], "about": "DFT in VASP at 0 K, in small ordered cells, from structures that the learned potential PET-MAD proposed. Each functional has its own relaxations, but for the hybrids and any G₀W₀, which are on the r²SCAN+rVV10 structures. Of the checks against measurements that bear on such cells, HSE06 passed 1 and missed none, as the members' records say."}, {"for": ["n = 1 in 16 formula units, Ti₁₅CeO₃₂", "n = 1 in 8 formula units, Ti₇CeO₁₆"], "about": "DFT in VASP at 0 K, in small ordered cells, from structures that the learned potential PET-MAD proposed. Each functional has its own relaxations, but for the hybrids and any G₀W₀, which are on the r²SCAN+rVV10 structures. Of the checks against measurements that bear on such cells, HSE06 passed 1 and missed none, as the members' records say. A doped cell is one arrangement in one shape of cell, either of which can decide the sign of a change."}], "members": [{"member": "n = 0", "PBEsol": 2.14, "LDA": 2.11, "HSE06": 3.69, "dielectric-dependent hybrid": 3.5, "G₀W₀": 3.91}, {"member": "n = 1 in 16 formula units, Ti₁₅CeO₃₂", "note": "Its own record lists a doubt.", "PBEsol": 2.11, "LDA": 2.07, "HSE06": 3.64, "dielectric-dependent hybrid": 3.46}, {"member": "n = 1 in 8 formula units, Ti₇CeO₁₆", "note": "Its own record lists a doubt.", "PBEsol": 1.79, "LDA": 1.8, "HSE06": 3.45, "dielectric-dependent hybrid": 3.24}], "agreement": {"margin": 0.02, "all methods": {"on_each_member's_sign": {"agree": 3, "disagree": 0}, "on_each_pair's_order": {"agree": 3, "disagree": 0}}}}]}